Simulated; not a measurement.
{"formula": "Ti5TaIn4", "space_group": "P4/mmm", "property": "orbital make-up of the electronic states", "method": {"name": "r²SCAN, with Löwdin's projections of the states", "program": "our DFT code", "known_error": "In our tests on 61 crystals, our DFT code and VASP agreed within 0.05 eV on a centre and 1 point on a share nine times in ten, but another choice of orbitals often changes a share by 10 to 60% of itself, and typically moves a centre by 0.1 eV, or by 0.3 for an early metal's d and 0.7 for a metal's p."}, "notes": ["Our DFT code projects the states on free atoms' orbitals, made orthogonal by Löwdin's method, and our own script averages over energy, so counts and shares are approximate.", "A shell's centre is the mean energy of the middle 80% of its filled states, over all its element's atoms, and its marks are the means around their 10% and 90% points. Its count includes its share of the bonds, so a formally empty shell has one too.", "Energies are from the Fermi level, and states are counted down to −17 eV. A shell may have gaps between its marks, so its centre is a mean and needn't be a level. Weight in a distant band can pull a mark far out, and the centre too.", "Densities of states are of both spins, and are converged to about 5%, except beside narrow peaks and in dips. Those at the Fermi level are averaged over about 0.1 eV, so beside a steep edge they take in its tail.", "The rest of the states lies in shells that aren't named, such as most elements' outer s, or in no orbital, as between the atoms. Most metals' empty p shells aren't projected on, so their neighbours' counts and shares take in part of that weight.", "These states are calculated without spin–orbit coupling, which would split In 5p and Ta 5d.", "The remaining notes are on the crystal's structure and ground state.", "r²SCAN can give a metal moments that are too large, or that the real one lacks, and can choose the wrong order."], "caution": "The crystal's structure or ground state is in some doubt; see the notes after the results.", "values": {"filled_shells": {"Ti 3d": {"electrons_per_atom": 2.9, "centre_eV": -1.44, "lower_mark_eV": -3.6, "upper_mark_eV": -0.3}, "Ta 5d": {"electrons_per_atom": 4.0, "centre_eV": -2.09, "lower_mark_eV": -3.5, "upper_mark_eV": -0.7}, "In 5s": {"electrons_per_atom": 1.1, "centre_eV": -6.35, "lower_mark_eV": -9.1, "upper_mark_eV": -2.8}, "In 5p": {"electrons_per_atom": 2.5, "centre_eV": -3.2, "lower_mark_eV": -7.3, "upper_mark_eV": -1.0}}, "states_at_the_fermi_level_per_eV_per_atom": 0.64, "mean_states_per_eV_per_atom_in_ranges_from_the_fermi_level": {"−1.5 to 0 eV": 0.78, "−0.3 to 0 eV": 0.74, "0 to 0.3 eV": 0.71, "0 to 1.5 eV": 1.06}, "shares_at_the_fermi_level_percent": {"Ti 3d": 72, "Ta 5d": 11, "In 5p": 11, "In 5s": 1, "the rest": 6}, "states_at_the_fermi_level_per_eV_per_atom_of_its_element": {"Ti 3d": 0.92, "Ta 5d": 0.7, "In 5s": 0.012, "In 5p": 0.17}}, "structure": {"cell": {"a": 2.966, "c": 21.591}, "sites": [["Ti", "1a", 0, 0, 0], ["Ti", "2g", 0, 0, 0.2014], ["Ti", "2g", 0, 0, 0.4059], ["Ta", "1d", 0.5, 0.5, 0.5], ["In", "2h", 0.5, 0.5, 0.1005], ["In", "2h", 0.5, 0.5, 0.3019]], "relaxed_in": "r²SCAN", "starting_structure": "a calculated one from the Alexandria database"}, "ground_state": {"method": "r²SCAN", "program": "our DFT code", "energy_above_hull_meV_per_atom": 43, "magnetic_order": "antiferromagnetic"}, "notes_on_the_results": {"notes": ["Within 1.5 eV of the Fermi level the density of states, per eV and atom and averaged over about 0.1 eV, is highest (1.51) at the upper end of that range. Within 1.5 eV of the Fermi level it is lowest (0.62) at +0.05 eV.", "The remaining notes are on the crystal's structure and ground state.", "In its magnetic order, a distortion strains the crystal by up to 0.3%, which is averaged out in the structure that is given."]}, "run_times": {"this_property": ["Our DFT code, r²SCAN single point with density of states (20 atoms, 216 k-points, 726-point k-mesh for the density of states, spin-polarised): 4.3 min on 16 vCPUs (AMD EPYC)."]}}